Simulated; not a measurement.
{"material": "monolayer GeSe on NbS₂", "family": "contacts to monolayer semiconductors", "design": {"channel": "GeSe", "contact": "NbS2", "face": null}, "system": "monolayer GeSe on NbS₂", "channel": "GeSe", "contact": "NbS₂", "contact_structure": "2H", "contact_face": "(0001)", "method": "One unstrained sheet on a slab of the contact, relaxed in r²SCAN+rVV10 by our DFT code, with 0.1 eV of Gaussian smearing, from a structure that the learned potential PET-MAD had chosen and relaxed. The free sheet's HSE06 band edges, with spin–orbit shifts from r²SCAN in VASP, are placed by the electrostatic potential at the sheet's innermost atoms. The values are the cells' weighted mean.", "check_against_measurements": {"summary": "Against published spectra of 18 monolayers on clean conductors (such as those of Bruix et al.), hole barriers were 0.20 eV off (root mean square, and 0.64 at worst), and the change from one channel to another 0.13 eV off, while three monolayer transistors' electron barriers (Xing et al. and Liu et al.) were 0.16 to 0.63 eV under the calculated ones. The change from one contact to another is much less sure: in those spectra it was 0.23 eV off, no better than predicting no change (0.20), and in devices, mostly of thicker flakes that were calculated as one sheet, it was 0.34 eV off against 0.42, a gain that rests on one laboratory's series, with only 5 of 14 large calculated changes measured at half their size or more. One more measured contact gave no result, as its relaxation didn't settle. A later comparison, with one spectrum each of MoSSe, WSSe, PtTe₂, phosphorene, arsenene and PbI₂ (such as that of Sakano et al.), was worse: their hole barriers were 0.38 eV off (0.73 for phosphorene), and a change of channel 0.41 eV, against 0.73 for predicting none. Beyond those, only the dichalcogenides of Mo and W, PtSe₂, InSe and GaSe were compared. The other properties, the metallic compounds and most of the other contacts weren't.", "properties": {"electron barrier": {"bar": "missed, with an error of 0.23 eV in a change of contact in spectra, against 0.20 for predicting no change, though it met the bar in devices and, over all the spectra, for a change of channel", "least_change_taken_as_resolved": "0.45 eV"}, "hole barrier": {"bar": "missed, with an error of 0.23 eV in a change of contact in spectra, against 0.20 for predicting no change, though it met the bar in devices and, over all the spectra, for a change of channel", "least_change_taken_as_resolved": "0.45 eV"}}, "failed": {"a barrier's change between two contacts, against spectra": "an error in a change of 0.23 eV, against a bar of 0.40 and 0.20 for predicting no change, though it beat that against devices"}}, "limits": "This is an ideal, clean and static contact to an undoped sheet, unlike a metal that is evaporated straight onto one. The free sheet's edges are moved rigidly, which leaves out the contact's screening of the gap and the mixing of their states. Barriers read from transistors can be far lower. Only pure Fe, Co and Ni have spin, and no charge density wave is looked for, though a contact's free top layer can relax into one. The sheet can shift one thin slab's work function by up to about 0.3 eV.", "definitions": "The electron barrier is the sheet's conduction edge less the Fermi level, and the hole barrier the Fermi level less its valence edge. The spacing is between the two facing planes of atoms. The work of separation parts the two without letting either relax.", "free_sheet": {"structure": "puckered", "lattice_A": [3.768, 4.628], "ionisation_energy_eV": 5.114, "electron_affinity_eV": 3.244}, "values": {"electron_barrier_eV": 1.859, "hole_barrier_eV": 0.012, "work_function_of_slab_underside_eV": 6.281, "vacuum_level_change_on_adding_sheet_eV": -1.053, "rigid_work_of_separation_J_per_m2": 0.441, "spacing_between_outer_planes_A": 3.039}, "cells": [{"contact_thickness": "2 layers", "contact_strains": [0.0152, -0.0116], "area_A2": 87.2, "weight": 1, "values": {"electron_barrier_eV": 1.859, "hole_barrier_eV": 0.012, "work_function_of_slab_underside_eV": 6.281, "vacuum_level_change_on_adding_sheet_eV": -1.053, "rigid_work_of_separation_J_per_m2": 0.441, "spacing_between_outer_planes_A": 3.039}, "largest_force_eV_per_A": 0.029, "structure_from_learned_potential": {"cell_A": [[-7.537, 4.628, 0.0], [-3.768, -9.256, 0.0], [0.0, 0.0, 28.916]], "symbols": ["Ge", "Ge", "Se", "Se", "Ge", "Ge", "Se", "Se", "Ge", "Ge", "Se", "Se", "Ge", "Ge", "Se", "Se", "Ge", "Ge", "Se", "Se", "S", "S", "S", "S", "S", "S", "S", "S", "S", "Nb", "Nb", "Nb", "Nb", "Nb", "Nb", "Nb", "Nb", "Nb", "S", "S", "S", "S", "S", "S", "S", "S", "S", "S", "S", "S", "S", "S", "S", "S", "S", "S", "Nb", "Nb", "Nb", "Nb", "Nb", "Nb", "Nb", "Nb", "Nb", "S", "S", "S", "S", "S", "S", "S", "S", "S"], "positions_A": [[-13.738, -4.454, 19.237], [-11.847, -2.154, 21.916], [-13.735, -3.87, 21.743], [-11.846, -1.646, 19.449], [-13.727, 0.098, 19.196], [-11.843, 2.467, 21.872], [-13.723, 0.748, 21.685], [-11.839, 3.053, 19.425], [-9.957, -4.463, 19.242], [-8.071, -2.161, 21.904], [-9.958, -3.88, 21.741], [-8.07, -1.624, 19.444], [-9.97, 0.073, 19.157], [-8.09, 2.478, 21.862], [-9.961, 0.759, 21.651], [-8.074, 3.07, 19.412], [-6.206, 0.124, 19.196], [-4.32, 2.478, 21.896], [-6.202, 0.766, 21.698], [-4.313, 3.024, 19.436], [-2.526, -6.052, 16.251], [-5.894, -6.572, 16.26], [-1.276, -2.996, 16.228], [-4.618, -3.505, 16.241], [-7.976, -4.009, 16.256], [-0.021, 0.11, 16.255], [-3.36, -0.406, 16.242], [-6.705, -0.917, 16.236], [-5.478, 2.153, 16.24], [-2.812, -4.169, 14.672], [-6.165, -4.686, 14.693], [-1.55, -1.09, 14.693], [-4.897, -1.606, 14.688], [-8.253, -2.116, 14.697], [-4.072, -7.247, 14.707], [-3.651, 1.495, 14.696], [-6.998, 0.977, 14.672], [-9.512, -5.202, 14.699], [-2.535, -6.076, 13.146], [-5.882, -6.581, 13.146], [-1.28, -2.974, 13.124], [-4.636, -3.497, 13.132], [-7.982, -4.011, 13.147], [-0.022, 0.112, 13.153], [-3.368, -0.405, 13.148], [-6.72, -0.931, 13.141], [-5.461, 2.168, 13.132], [-4.327, -5.485, 10.108], [-7.676, -5.999, 10.108], [-3.07, -2.4, 10.108], [-6.42, -2.914, 10.108], [-9.77, -3.428, 10.108], [-1.814, 0.686, 10.108], [-5.164, 0.171, 10.108], [-8.514, -0.343, 10.108], [-7.258, 2.742, 10.108], [-2.791, -4.285, 8.559], [-6.141, -4.799, 8.559], [-1.535, -1.2, 8.559], [-4.885, -1.714, 8.559], [-8.234, -2.228, 8.559], [-4.047, -7.37, 8.559], [-3.629, 1.371, 8.559], [-6.978, 0.857, 8.559], [-9.491, -5.314, 8.559], [-4.327, -5.485, 7.0], [-7.676, -5.999, 7.0], [-3.07, -2.4, 7.0], [-6.42, -2.914, 7.0], [-9.77, -3.428, 7.0], [-1.814, 0.686, 7.0], [-5.164, 0.171, 7.0], [-8.514, -0.343, 7.0], [-7.258, 2.742, 7.0]]}, "structure_after_dft": {"cell_A": [[-7.537, 4.628, 0.0], [-3.768, -9.256, 0.0], [0.0, 0.0, 28.916]], "symbols": ["Ge", "Ge", "Se", "Se", "Ge", "Ge", "Se", "Se", "Ge", "Ge", "Se", "Se", "Ge", "Ge", "Se", "Se", "Ge", "Ge", "Se", "Se", "S", "S", "S", "S", "S", "S", "S", "S", "S", "Nb", "Nb", "Nb", "Nb", "Nb", "Nb", "Nb", "Nb", "Nb", "S", "S", "S", "S", "S", "S", "S", "S", "S", "S", "S", "S", "S", "S", "S", "S", "S", "S", "Nb", "Nb", "Nb", "Nb", "Nb", "Nb", "Nb", "Nb", "Nb", "S", "S", "S", "S", "S", "S", "S", "S", "S"], "positions_A": [[-13.744, -4.469, 19.167], [-11.843, -2.165, 21.823], [-13.733, -3.875, 21.685], [-11.842, -1.635, 19.362], [-13.714, 0.134, 19.173], [-11.837, 2.478, 21.79], [-13.711, 0.742, 21.674], [-11.842, 3.04, 19.327], [-9.955, -4.454, 19.188], [-8.065, -2.16, 21.817], [-9.949, -3.89, 21.701], [-8.073, -1.636, 19.354], [-9.965, 0.087, 19.128], [-8.083, 2.485, 21.776], [-9.951, 0.758, 21.63], [-8.066, 3.07, 19.314], [-6.214, 0.112, 19.135], [-4.317, 2.478, 21.79], [-6.195, 0.767, 21.649], [-4.298, 3.045, 19.328], [-2.506, -6.094, 16.216], [-5.877, -6.622, 16.219], [-1.269, -3.038, 16.21], [-4.61, -3.548, 16.228], [-7.968, -4.048, 16.225], [-0.013, 0.08, 16.198], [-3.343, -0.434, 16.182], [-6.682, -0.948, 16.195], [-5.465, 2.108, 16.207], [-2.813, -4.193, 14.64], [-6.144, -4.722, 14.656], [-1.528, -1.161, 14.645], [-4.879, -1.676, 14.652], [-8.232, -2.156, 14.661], [-4.051, -7.255, 14.655], [-3.639, 1.494, 14.64], [-7.0, 0.967, 14.631], [-9.485, -5.254, 14.654], [-2.504, -6.104, 13.112], [-5.864, -6.615, 13.101], [-1.277, -3.03, 13.08], [-4.625, -3.544, 13.094], [-7.968, -4.045, 13.119], [-0.01, 0.082, 13.129], [-3.358, -0.436, 13.125], [-6.697, -0.96, 13.12], [-5.459, 2.121, 13.088], [-4.327, -5.485, 10.197], [-7.676, -5.999, 10.197], [-3.07, -2.4, 10.197], [-6.42, -2.914, 10.197], [-9.77, -3.428, 10.197], [-1.814, 0.686, 10.197], [-5.164, 0.171, 10.197], [-8.514, -0.343, 10.197], [-7.258, 2.742, 10.197], [-2.791, -4.285, 8.651], [-6.141, -4.799, 8.651], [-1.535, -1.2, 8.651], [-4.885, -1.714, 8.651], [-8.234, -2.228, 8.651], [-4.047, -7.37, 8.651], [-3.629, 1.371, 8.651], [-6.978, 0.857, 8.651], [-9.491, -5.314, 8.651], [-4.327, -5.485, 7.094], [-7.676, -5.999, 7.094], [-3.07, -2.4, 7.094], [-6.42, -2.914, 7.094], [-9.77, -3.428, 7.094], [-1.814, 0.686, 7.094], [-5.164, 0.171, 7.094], [-8.514, -0.343, 7.094], [-7.258, 2.742, 7.094]]}}], "notes_on_the_results": {"notes": ["in the slab's own method the sheet's valence edge lies at +0.12 eV from the Fermi level, so with 0.1 eV of smearing holes enter that band and hold the Fermi level there; the hole barrier uses HSE06's edge with its spin–orbit shift, which lies at −0.13 eV from that one"]}, "run_times": ["starting structure from the learned potential PET-MAD (74 atoms): 31 s on 16 vCPUs (AMD EPYC).", "r²SCAN+rVV10 relaxation in our DFT code (74 atoms): 251 s on 16 vCPUs (AMD EPYC).", "r²SCAN+rVV10 single point in our DFT code (74 atoms): 90 s on 60 vCPUs (AMD EPYC).", "r²SCAN+rVV10 single points on the whole and its two parts in our DFT code (74 atoms): 96 s on 16 vCPUs (AMD EPYC)."]}